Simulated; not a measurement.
{"formula": "Bi5Ir2O12", "space_group": "C2/m", "property": "vacancy", "of": {"defect": "O vacancy", "site": ["O", "8j", 0.1533, 0.2459, 0.0842], "charge": 0}, "method": {"name": "r²SCAN supercell, relaxed in a fixed cell", "program": "dft", "known_error": "In 25 pure metals the vacancy's energy was 0.3 eV from the measured one on average and up to 1.1 eV off, and O's in twelve oxides 0.8 eV and up to 1.9; no alloy or metallic compound was checked, and of magnetic compounds only two oxides, whose O vacancies were 0.3 and 0.9 eV too high."}, "notes": ["It is in an antiferromagnetic supercell of 76 atoms that repeats every 8.8 Å.", "In the compound the chemical potential of O is at most its element's, and wherever it is lower, the vacancy costs less by as much.", "An element's sites are numbered in the order in which the structure lists them.", "The values leave out spin–orbit coupling.", "The remaining notes are on the crystal's structure and ground state.", "Without a U, r²SCAN can turn an insulating oxide or halide with moments into a metal.", "r²SCAN can give a metal moments that are too large, or that the real one lacks, and can choose the wrong order."], "caution": "The crystal's structure or ground state is in some doubt; see the notes after the results.", "structure": {"cell": {"a": 12.684, "b": 6.152, "c": 7.361, "beta": 106.81}, "sites": [["Bi", "2a", 0, 0, 0], ["Bi", "4i", 0.3014, 0, 0.1448], ["Bi", "4i", 0.3042, 0, 0.6654], ["Ir", "4h", 0, 0.2477, 0.5], ["O", "4i", 0.0021, 0, 0.3296], ["O", "4i", 0.4967, 0, 0.675], ["O", "8j", 0.1533, 0.2459, 0.0842], ["O", "8j", 0.1617, 0.2646, 0.5853]], "relaxed_in": "r²SCAN", "starting_structure": "a calculated one from the Alexandria database"}, "values": {"formation_energy_with_its_atom_put_in_its_element_eV": 1.47, "the_same_with_no_atom_moved_eV": 2.78, "element_as": "O₂ molecules", "change_of_net_moment_muB": 0.5}, "ground_state": {"method": "r²SCAN", "program": "dft", "energy_above_hull_meV_per_atom": 47, "magnetic_order": "antiferromagnetic"}, "notes_on_the_results": {"notes": ["Of the sites that DFT relaxed, the cheapest is O3.", "Relaxing moves the nearest atoms: 4 Bi by 0.04 to 0.20 Å outwards.", "The vacancy is set against the supercell relaxed without it, which lies 0.03 eV under the undistorted crystal. One Bi lies 7.9 Å away, about as far as the supercell reaches, yet its bond to one O, which is 6.9 Å from the defect, goes from 2.40 to 2.63 Å. So the distortion may be that of the defect and its copies together, and a lone one's may differ. A learned potential (PET-OMat) gave DFT its first guesses, and found no other low minimum by pushing the atoms around this vacancy. Also relaxed: another O3, 0.07 eV higher (its largest move is O's 0.32 Å); O4, 1.15 eV higher (its largest move is O's 0.46 Å); another O4, 1.30 eV higher (its largest move is O's 0.35 Å); O1, 1.42 eV higher; O2, 1.62 eV higher. Part of that comparison is only on the relaxation's coarser k-points.", "The remaining notes are on the crystal's structure and ground state.", "Spin–orbit coupling takes the ground state's density of states at the Fermi level from 0.24 to 0.31 per eV per atom.", "The moments vanish in a run with spin–orbit coupling, so the magnetic order that is given may exist only without it."]}, "run_times": {"this_property": ["The learned potential PET-OMat, relaxations of a supercell with a vacancy (75 atoms, 6 defect positions): 55 s on 16 vCPUs (Intel Xeon).", "r²SCAN relaxation in a fixed cell, 9 runs (18 k-points, spin-polarised): from 5.3 min (75 atoms, 7 steps) to 11 min (75 atoms, 9 steps) on 16 vCPUs, summing to 62 min.", "r²SCAN relaxation in a fixed cell (75 atoms, 18 k-points, spin-polarised, 8 steps): 11 s on one H100 GPU.", "r²SCAN single point (38 atoms, 256 k-points, spin-polarised): 7 s on one H100 GPU.", "r²SCAN single point (38 atoms, 36 k-points, spin-polarised): 69 s on 4 vCPUs (Intel Xeon 6975P-C).", "r²SCAN single point, 7 runs (75 atoms, 18 k-points, spin-polarised): 2.2 to 3.5 min each on 16 vCPUs (AMD EPYC), summing to 18 min.", "r²SCAN single point, 3 runs (128 k-points, spin-polarised): from 8.0 min (76 atoms) to 8.8 min (75 atoms) on 32 vCPUs (AMD EPYC), summing to 25 min.", "Together these used 35 vCPU-hours and 18 s of an H100.", "Its runs, timed or not, include those on the perfect crystal, but not any shared ones behind its element's energy."]}}